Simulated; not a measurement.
{"layers_of": "MeCp", "formula": "C6H7", "series": "Only the coverage changes.", "abbreviations": {"MeCp": "methylcyclopentadienyl, C6H7"}, "face": "Ir(211)", "about": "Part of a network of reactions for the thermal atomic layer deposition of Ir on itself. The slab was cut from the crystal at rev-vdW-DF2's lattice (a = 3.859 Å), and is 8.5 Å thick, with its lowest 50% of atoms held. It has (111) terraces three atoms wide, between (100) steps. In rev-vdW-DF2's tests of this slab with Cl, CO and an adatom, a finer k-mesh than the energies' moved an energy of adsorption by up to 0.008 eV (0.4%), a wider cell (where the site was the same) by 0.009 eV (0.5%), and more held layers by 0.02 eV (1.2%), where the percentages are of those energies' mean size.", "method": "Plane-wave PAW DFT in our DFT code. rev-vdW-DF2 made the structures and vibrations, from starts that learned potentials proposed, and r²SCAN+rVV10, optB88-vdW and RPBE are single points on those structures. optB88-vdW is close kin to rev-vdW-DF2, so their agreement shows little. RPBE has no dispersion, so it binds large fragments too weakly, to the slab and to each other. A star marks what is adsorbed. Energies are electronic, with no zero-point energy unless they say so. PET-MAD ran with D3 dispersion. The slab is Ir120, with its lowest 60 atoms held, in a cell of 1.82 nm² by 27.5 Å, with a dipole correction. Its k-mesh is 2×2 shifted for structures and 2×2 shifted for energies, which are extrapolated from a Gaussian smearing of 0.2 eV. Each energy had a search for lower electronic states. rev-vdW-DF2's also tested for a magnet, and the other methods have spin only where it found one. Each layer is the lowest that was found with every copy whole and touching the slab, and with no atom of the slab over about 1.8 Å from its site. It has to repeat with the cell, so an order that doesn't fit is missed. Copies may not come within bonding distance, of about 1.25 single bonds, except by metal, Si or B atoms, or as bare P. Nothing here tests a layer against breaking up, or against a compound of the film. The cell holds only a few copies, and some counts can't pack evenly in it. So where the binding jumps, and by how much, depends on the cell as well as on the ligand. ", "known_errors": ["Against 9 binding energies of H, O and small molecules on Ru, Rh and Ir, derived from measurements, the mean absolute error was 0.33 eV (29% of the mean size) in rev-vdW-DF2, 0.49 (43%) in r²SCAN+rVV10, 0.33 (29%) in optB88-vdW and 0.29 (25%) in RPBE. In rev-vdW-DF2, all of them were too strong. RPBE's error is mostly that of NH₃ and two alkanes, which it binds too weakly or not at all. In rev-vdW-DF2, 7 differences between them of over 0.2 eV (0.61 on average) were 25% off, and 100% had the right sign. So rev-vdW-DF2 missed our pass mark (0.2 eV and 25%, with differences under 50% off and 85% right in sign). Trends between faces are barely tested. No measured case had a halogen, a precursor or a large ligand, or was on Mo or a compound.", "Against the 7 densest layers seen in vacuum on Ru and Rh, the mean absolute error was 0.10 of a layer (17% of the mean size) in rev-vdW-DF2, 0.14 (23%) in r²SCAN+rVV10, 0.10 (17%) in optB88-vdW and 0.08 (14%) in RPBE. Ours end where one more molecule binds by under 30 kT, partly at assumed temperatures, and Cl's and Br's were 56% and 31% too dense in rev-vdW-DF2, though slow sticking may limit the measured ones. Against 2 measured falls of binding with coverage on Ru, the mean absolute error was 0.18 eV (41% of the mean size) in rev-vdW-DF2, 0.15 (34%) in r²SCAN+rVV10, 0.18 (40%) in optB88-vdW and 0.07 (16%) in RPBE. So rev-vdW-DF2 met our pass mark (20% in the layers, and 0.2 eV and 50% in the falls). No measured case was of a large ligand, or on Mo or a compound.", "For 42 random fragments and faces, a search twice as long from another seed differed by 0.010 eV a copy on average over 216 counts (4% of their mean change with coverage), and 0.24 at worst, where no atom of the slab had moved by over 0.8 Å. Where one had, it was 0.037 eV a copy on average over 69 counts (11% of their mean change with coverage), and 0.23 at worst.", "In 54 random cases with no spin in the narrower cells, VASP's r²SCAN+rVV10 gave the changes in a copy's mean energy with coverage within 0.011 eV of this program's on average (2.4% of their mean size), and 0.05 eV at worst."], "search": "At each count the learned potential PET-MAD began 48 to 96 relaxations, of ordered and random arrangements and of changes to the lowest. Another learned potential also ranked the lowest, with short anneals. DFT relaxed up to 5 of each count, and a lower one may exist.", "reaction": "6 CH4(g) → (MeCp)* + 8.5 H2(g)", "how_to_read": "A further copy's energy is the mean for those added since the row before. Structures have z from the clean slab's highest atom, and leave out H. Distances between copies leave out H.", "clean_face_in_rev-vdW-DF2": {"sides_Å": [[13.64, 0.0], [-2.73, 13.37]], "repeats_of_its_smallest_cell": 10, "work_function_eV": 5.53, "highest_atoms_Å": "Ir 2.46 10.25 -2.24; Ir 9.01 11.59 -2.24; Ir 3.00 7.58 -2.24; Ir 9.55 8.91 -2.24; Ir 3.55 4.90 -2.24; Ir 10.10 6.24 -2.24; Ir 4.10 2.23 -2.24; Ir 10.64 3.57 -2.24; Ir 1.91 12.92 -2.24; Ir 11.19 0.89 -2.24; Ir -2.19 10.69 -1.36; Ir 4.36 12.03 -1.36; Ir -1.64 8.02 -1.36; Ir 4.90 9.36 -1.36; Ir -1.10 5.35 -1.36; Ir 5.45 6.68 -1.36; Ir -0.55 2.67 -1.36; Ir 5.99 4.01 -1.36; Ir -0.01 0.00 -1.36; Ir 6.54 1.34 -1.36; Ir 0.25 9.80 -0.72; Ir 6.80 11.14 -0.72; Ir 0.80 7.13 -0.72; Ir 7.34 8.46 -0.72; Ir 1.34 4.45 -0.72; Ir 7.89 5.79 -0.72; Ir 1.89 1.78 -0.72; Ir 8.44 3.12 -0.72; Ir -0.30 12.47 -0.72; Ir 8.98 0.44 -0.72; Ir 2.08 11.56 0.00; Ir 8.62 12.90 0.00; Ir 2.62 8.89 0.00; Ir 9.17 10.23 0.00; Ir 3.17 6.22 0.00; Ir 9.72 7.55 0.00; Ir 3.71 3.54 0.00; Ir 10.26 4.88 0.00; Ir 4.26 0.87 0.00; Ir 10.81 2.21 0.00"}, "layers": [{"copies": 1, "per_nm²": 0.5, "each_further_copy_eV": {"rev-vdW-DF2": 3.52, "r²SCAN+rVV10": 3.98, "optB88-vdW": 3.63, "RPBE": 5.59, "range": "2.07 eV, 50% of their mean size (0.46 eV without RPBE)", "signs": "agree"}, "in_rev-vdW-DF2": {"copies_by_their_bonds": {"C to 1 Ir (×5)": 1}, "bonds_to_the_slab_Å": {"C–Ir": "2.15 to 2.23"}, "mean_bader_charge_e": -0.08, "work_function_eV": 4.93, "largest_move_of_a_slab_atom_Å": 0.13, "structure_Å": "C 5.03 3.67 2.90; C 3.84 4.21 2.16; C 3.53 5.65 2.14; C 2.12 5.81 1.88; C 1.51 4.47 1.59; C 2.61 3.50 1.89"}}, {"copies": 2, "per_nm²": 1.1, "each_further_copy_eV": {"rev-vdW-DF2": 3.6, "r²SCAN+rVV10": 4.06, "optB88-vdW": 3.71, "RPBE": 5.69, "range": "2.09 eV, 49% of their mean size (0.46 eV without RPBE)", "signs": "agree"}, "mean_of_all_copies_eV": {"rev-vdW-DF2": 3.56, "r²SCAN+rVV10": 4.02, "optB88-vdW": 3.67, "RPBE": 5.64}, "in_rev-vdW-DF2": {"copies_by_their_bonds": {"C to 1 Ir (×5)": 2}, "bonds_to_the_slab_Å": {"C–Ir": "2.15 to 2.23"}, "to_the_nearest_other_copy_Å": "4.93", "mean_bader_charge_e": -0.13, "work_function_eV": 4.48, "largest_move_of_a_slab_atom_Å": 0.14, "structure_Å": "C 12.68 -0.35 2.89; C 11.49 0.19 2.16; C 11.17 1.64 2.14; C 9.77 1.80 1.88; C 9.16 0.46 1.59; C 10.26 -0.52 1.88; C 5.06 3.70 2.89; C 3.87 4.22 2.16; C 3.54 5.67 2.14; C 2.14 5.82 1.88; C 1.53 4.48 1.60; C 2.64 3.51 1.89"}}, {"copies": 3, "per_nm²": 1.6, "each_further_copy_eV": {"rev-vdW-DF2": 3.96, "r²SCAN+rVV10": 4.45, "optB88-vdW": 4.01, "RPBE": 6.2, "range": "2.24 eV, 48% of their mean size (0.49 eV without RPBE)", "signs": "agree"}, "mean_of_all_copies_eV": {"rev-vdW-DF2": 3.69, "r²SCAN+rVV10": 4.16, "optB88-vdW": 3.78, "RPBE": 5.83}, "in_rev-vdW-DF2": {"copies_by_their_bonds": {"C to 1 Ir (×5)": 2, "C to 1 Ir (×4)": 1}, "bonds_to_the_slab_Å": {"C–Ir": "2.14 to 2.22"}, "to_the_nearest_other_copy_Å": "3.69 to 3.90", "mean_bader_charge_e": -0.15, "work_function_eV": 4.12, "largest_move_of_a_slab_atom_Å": 0.14, "structure_Å": "C 6.41 5.53 2.33; C 4.98 5.25 2.20; C 4.38 3.93 2.16; C 2.95 4.08 2.05; C 2.66 5.55 2.05; C 3.93 6.23 2.16; C 12.65 -0.32 2.95; C 11.48 0.21 2.17; C 11.18 1.66 2.14; C 9.77 1.83 1.88; C 9.15 0.49 1.59; C 10.25 -0.49 1.89; C 3.36 11.52 2.93; C 2.21 12.12 2.16; C 1.94 13.57 2.14; C 0.54 13.78 1.89; C -0.11 12.46 1.59; C 0.96 11.46 1.87"}}, {"copies": 4, "per_nm²": 2.2, "each_further_copy_eV": {"rev-vdW-DF2": 4.08, "r²SCAN+rVV10": 4.54, "optB88-vdW": 4.19, "RPBE": 6.31, "range": "2.23 eV, 47% of their mean size (0.46 eV without RPBE)", "signs": "agree"}, "mean_of_all_copies_eV": {"rev-vdW-DF2": 3.79, "r²SCAN+rVV10": 4.26, "optB88-vdW": 3.89, "RPBE": 5.95}, "in_rev-vdW-DF2": {"copies_by_their_bonds": {"C to 1 Ir (×5)": 4}, "bonds_to_the_slab_Å": {"C–Ir": "2.13 to 2.33"}, "to_the_nearest_other_copy_Å": "3.42 to 3.64", "mean_bader_charge_e": -0.2, "work_function_eV": 3.85, "largest_move_of_a_slab_atom_Å": 0.17, "structure_Å": "C 10.14 9.12 2.93; C 10.19 7.79 2.23; C 11.37 7.11 1.77; C 11.18 5.64 1.86; C 9.76 5.44 2.09; C 9.14 6.80 2.14; C 3.38 11.46 2.91; C 2.23 12.05 2.15; C 1.92 13.50 2.15; C 0.52 13.67 1.88; C -0.11 12.34 1.57; C 0.99 11.36 1.85; C 5.18 4.00 2.85; C 3.93 4.45 2.15; C 2.72 3.68 1.92; C 1.57 4.59 1.62; C 2.13 5.96 1.86; C 3.55 5.87 2.11; C 12.68 -0.23 2.93; C 11.48 0.25 2.17; C 11.13 1.69 2.14; C 9.73 1.81 1.86; C 9.15 0.46 1.58; C 10.27 -0.49 1.90"}}, {"copies": 5, "per_nm²": 2.7, "each_further_copy_eV": {"rev-vdW-DF2": 5.97, "r²SCAN+rVV10": 6.4, "optB88-vdW": 6.08, "RPBE": 9.39, "range": "3.42 eV, 49% of their mean size (0.43 eV without RPBE)", "signs": "agree"}, "mean_of_all_copies_eV": {"rev-vdW-DF2": 4.23, "r²SCAN+rVV10": 4.69, "optB88-vdW": 4.33, "RPBE": 6.64}, "in_rev-vdW-DF2": {"copies_by_their_bonds": {"C to 1 Ir (×5)": 4, "C to 1 Ir (×4)": 1}, "bonds_to_the_slab_Å": {"C–Ir": "2.07 to 2.49"}, "to_the_nearest_other_copy_Å": "2.78 to 3.45", "mean_bader_charge_e": -0.23, "work_function_eV": 3.67, "largest_move_of_a_slab_atom_Å": 0.21, "structure_Å": "C 9.12 4.37 3.00; C 9.78 5.42 2.15; C 9.34 6.85 2.17; C 10.50 7.71 2.17; C 11.59 6.87 1.77; C 11.21 5.46 1.92; C 4.74 13.74 2.35; C 3.33 13.33 2.19; C 2.85 11.97 2.12; C 1.40 12.00 2.05; C 1.00 13.44 2.05; C 2.21 14.23 2.18; C 1.71 6.60 3.06; C 2.07 5.62 1.96; C 0.88 4.86 1.47; C 1.16 3.46 1.47; C 2.57 3.27 1.89; C 3.11 4.58 2.15; C 11.55 1.05 3.02; C 11.76 -0.22 2.26; C 10.84 -1.33 2.16; C 11.59 -2.61 2.09; C 12.97 -2.24 1.79; C 13.00 -0.75 1.74; C 6.33 5.86 1.75; C 5.65 7.02 1.06; C 6.35 8.36 1.09; C 5.22 9.36 0.96; C 3.99 8.73 1.53; C 4.28 7.27 1.59"}}, {"copies": 6, "per_nm²": 3.3, "each_further_copy_eV": {"rev-vdW-DF2": 6.78, "r²SCAN+rVV10": 7.36, "optB88-vdW": 6.79, "RPBE": 9.9, "range": "3.12 eV, 40% of their mean size (0.58 eV without RPBE)", "signs": "agree"}, "mean_of_all_copies_eV": {"rev-vdW-DF2": 4.65, "r²SCAN+rVV10": 5.13, "optB88-vdW": 4.74, "RPBE": 7.18}, "in_rev-vdW-DF2": {"copies_by_their_bonds": {"C to 1 Ir (×5)": 3, "C to 1 Ir (×4); C to 2 Ir": 1, "C to 1 Ir (×4)": 1, "C to 1 Ir (×3)": 1}, "bonds_to_the_slab_Å": {"C–Ir": "2.06 to 2.50"}, "to_the_nearest_other_copy_Å": "2.75 to 3.17", "mean_bader_charge_e": -0.27, "work_function_eV": 3.65, "largest_move_of_a_slab_atom_Å": 0.28, "structure_Å": "C 5.74 9.13 1.92; C 6.68 10.25 1.59; C 6.34 11.64 1.57; C 7.53 12.44 1.94; C 8.62 11.49 2.11; C 8.14 10.14 1.90; C 8.72 3.40 2.53; C 9.09 4.71 1.88; C 10.24 5.54 2.18; C 9.82 6.95 2.20; C 8.44 6.99 1.83; C 7.95 5.62 1.52; C 1.50 4.77 3.52; C 2.75 4.88 2.73; C 3.57 3.79 2.33; C 4.80 4.29 1.74; C 4.65 5.77 1.71; C 3.40 6.09 2.35; C 5.96 -2.41 3.22; C 5.17 -1.41 2.42; C 5.76 -0.26 1.77; C 4.93 0.92 2.03; C 3.81 0.43 2.85; C 3.94 -0.91 3.05; C 11.97 2.54 2.99; C 12.22 2.06 1.57; C 12.52 0.59 1.54; C 13.89 0.39 0.98; C 14.56 1.74 1.05; C 13.41 2.70 0.91; C -1.89 10.17 2.06; C -0.85 9.35 1.38; C -1.01 7.91 1.06; C 0.35 7.30 1.26; C 1.32 8.39 1.68; C 0.51 9.60 1.68"}}, {"copies": 7, "per_nm²": 3.8, "each_further_copy_eV": {"rev-vdW-DF2": 7.09, "r²SCAN+rVV10": 8.07, "optB88-vdW": 6.62, "RPBE": 7.81, "range": "1.45 eV, 20% of their mean size (1.45 eV without RPBE)", "signs": "agree"}, "mean_of_all_copies_eV": {"rev-vdW-DF2": 5.0, "r²SCAN+rVV10": 5.55, "optB88-vdW": 5.0, "RPBE": 7.27}, "in_rev-vdW-DF2": {"copies_by_their_bonds": {"C to 1 Ir (×5)": 3, "C to 1 Ir": 2, "C to 1 Ir (×3)": 1, "C to 1 Ir (×4)": 1}, "bonds_to_the_slab_Å": {"C–Ir": "2.08 to 2.38"}, "to_the_nearest_other_copy_Å": "3.10 to 3.27", "mean_bader_charge_e": -0.2, "work_function_eV": 3.85, "largest_move_of_a_slab_atom_Å": 0.25, "structure_Å": "C 2.98 1.21 4.32; C 3.82 1.81 3.24; C 4.82 1.17 2.38; C 5.44 2.21 1.61; C 4.76 3.49 1.90; C 3.80 3.15 2.95; C -0.65 2.29 4.41; C -0.21 3.21 3.32; C 0.46 2.90 2.16; C 0.89 4.16 1.50; C 0.24 5.22 2.30; C -0.35 4.66 3.38; C 11.10 7.44 3.11; C 10.14 6.70 2.23; C 8.77 7.01 1.91; C 8.02 5.76 1.54; C 9.02 4.68 1.77; C 10.29 5.24 2.12; C 1.70 7.61 4.00; C 2.72 7.66 2.90; C 3.45 6.55 2.41; C 4.53 7.02 1.57; C 4.39 8.50 1.51; C 3.26 8.85 2.33; C 1.59 11.47 3.28; C 0.95 11.34 1.89; C -0.15 12.32 1.60; C -1.33 11.65 1.17; C -1.04 10.19 1.18; C 0.31 10.02 1.61; C 9.58 11.92 5.61; C 9.17 11.17 4.38; C 7.90 10.49 4.21; C 7.88 9.89 2.98; C 9.17 10.14 2.29; C 9.92 10.98 3.25; C 7.92 -1.09 2.16; C 8.99 -0.18 1.66; C 10.43 -0.51 1.90; C 11.17 0.72 2.03; C 10.25 1.85 1.92; C 8.90 1.25 1.66"}}, {"copies": 8, "per_nm²": 4.4, "each_further_copy_eV": {"rev-vdW-DF2": 11.16, "r²SCAN+rVV10": 11.99, "optB88-vdW": 11.08, "RPBE": 14.44, "range": "3.36 eV, 28% of their mean size (0.91 eV without RPBE)", "signs": "agree"}, "mean_of_all_copies_eV": {"rev-vdW-DF2": 5.77, "r²SCAN+rVV10": 6.36, "optB88-vdW": 5.76, "RPBE": 8.17}, "in_rev-vdW-DF2": {"copies_by_their_bonds": {"C to 1 Ir": 4, "C to 1 Ir (×4)": 2, "C to 1 Ir (×5)": 2}, "bonds_to_the_slab_Å": {"C–Ir": "2.07 to 2.27"}, "to_the_nearest_other_copy_Å": "3.06 to 3.11", "mean_bader_charge_e": -0.22, "work_function_eV": 4.12, "largest_move_of_a_slab_atom_Å": 0.24, "structure_Å": "C 4.75 8.53 2.16; C 5.91 7.88 1.54; C 5.91 6.50 1.06; C 7.33 6.03 1.21; C 8.20 7.21 1.59; C 7.24 8.35 1.57; C -0.71 1.85 2.16; C 0.45 1.19 1.54; C 0.45 -0.18 1.06; C 1.87 -0.66 1.21; C 2.74 0.53 1.59; C 1.78 1.67 1.57; C -1.41 7.73 1.81; C -0.33 6.84 1.29; C -0.52 5.40 1.01; C 0.82 4.76 1.25; C 1.80 5.83 1.67; C 1.04 7.07 1.63; C 6.78 1.05 1.81; C 7.85 0.16 1.29; C 7.67 -1.29 1.01; C 9.00 -1.92 1.25; C 9.98 -0.85 1.67; C 9.23 0.39 1.63; C 1.56 8.38 4.72; C 1.88 9.61 3.93; C 2.96 10.53 4.23; C 2.95 11.55 3.33; C 1.85 11.35 2.36; C 1.22 10.10 2.83; C 9.75 1.70 4.72; C 10.06 2.92 3.93; C 11.15 3.84 4.23; C 11.14 4.87 3.33; C 10.03 4.67 2.36; C 9.40 3.42 2.83; C 12.06 12.12 4.54; C 10.96 11.37 3.86; C 9.57 11.34 4.28; C 8.84 10.57 3.42; C 9.73 10.06 2.35; C 11.05 10.58 2.74; C 6.60 5.44 4.54; C 5.50 4.68 3.86; C 4.11 4.66 4.28; C 3.39 3.89 3.42; C 4.28 3.37 2.35; C 5.59 3.90 2.74"}}], "denser_layers": "The search stopped once further copies bound over 3.5 eV more weakly than a lone one on PET-MAD. Beyond 6 in the cell further copies bind over 3.5 eV more weakly than a lone one in rev-vdW-DF2, so those rows are forced packings. A real layer may saturate well before that.", "whether_the_methods_agree_on_further_copies": {"margin_eV": 0.05, "on_each_member's_sign": {"agree": 8, "disagree": 0}, "on_each_pair's_order": {"agree": 26, "disagree": 2}}, "run_times": ["a search for a fragment's layers with the learned potential PET-MAD (224 atoms): 5,634 s on 16 vCPUs (AMD EPYC).", "anneals by molecular dynamics, and relaxations with a learned potential, and not DFT, 8 runs (133 to 224 atoms): 39 to 96 s each on one shared H100.", "relaxations with a learned potential, and not DFT, 8 runs (133 to 224 atoms): 1 to 4 s each on one shared H100.", "rev-vdW-DF2 relaxation of a slab in our DFT code, 33 runs (120 to 224 atoms): 117 to 1,927 s each on 16 vCPUs (AMD EPYC).", "rev-vdW-DF2 single point on a slab in our DFT code, with a search for lower electronic states, 10 runs (120 to 224 atoms): 104 to 1,110 s each on 16 vCPUs (AMD EPYC).", "r²SCAN+rVV10 single point on a slab in our DFT code, with a search for lower electronic states, 9 runs (120 to 224 atoms): 250 to 588 s each on 16 vCPUs (AMD EPYC).", "optB88-vdW single point on a slab in our DFT code, with a search for lower electronic states, 9 runs (120 to 224 atoms): 120 to 200 s each on 16 vCPUs (AMD EPYC).", "RPBE single point on a slab in our DFT code, with a search for lower electronic states, 9 runs (120 to 224 atoms): 76 to 132 s each on 16 vCPUs (AMD EPYC)."]}